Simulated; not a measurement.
{"film": "amorphous In–Ga–Zn oxide (In:Ga:Zn = 1:1:2)", "defect": "one added H", "method": "Plane-wave PAW DFT in VASP 6.6.1, with the potentials In_d, Ga_d_GW, Zn, O and H, at 450 eV, in a periodic amorphous cell of about 72 metal atoms, made self-consistent at the one k-point (¼, ¼, ¼). Each run begins with a rough one in PBEsol, which in a charged cell gives a BRMIX warning, as it starts from neutral atoms. Every run is a single point at a structure that r²SCAN relaxed in our DFT code, in a cell that a learned potential had quenched. A defect's structure is a minimum from a search about one site. It needn't be the lowest there, nor its charge the stable one. The cell has one defect for about 100 O, and a uniform background cancels any charge. Its O are matched to the perfect film's by the least movement, which also names any vacant site, and a distance from the defect is from the nearest of that site and its H. The O K edge is the absorption of X-rays by one O's 1s electron, in the dipole approximation, as the mean of three polarisations. The cell is made self-consistent, without spin, with a whole 1s electron or half of one taken from that O and from the cell, in the meta-GGA r²SCAN or LAK. With that density held, the empty levels are found at four special k-points. A line's energy is its level, plus the cost in total energy of the whole hole in the same functional, plus one constant for each method, which puts crystalline ZnO's highest peak at 537.6 eV, the median of seven published spectra, which span 1.1 eV. Lines are Gaussians, 1 eV wide at half height, and there are no vibrations or excitations of a second electron. Everything is for 528 to 548 eV. The edge is where the cross-section first reaches 0.25 Mb, the mean energy is weighted by it, and a peak is a maximum that stands out by 3% of the highest. An initial-state shift is the depth of r²SCAN's 1s level with no hole, less the mean in the perfect cell. For that, the levels of the half of the atoms that lie furthest from the defect are aligned with the perfect cell's. The O is the hydroxyl's, or at a vacancy the one within 4 Å whose level the vacancy changes most, up or down. It's compared with the O at the same site of the perfect film. A film's spectrum would be the mean over all its O. The initial-state shifts aren't corrected for the charged defect's periodic images or background. In, Ga and Zn count as bonded to O within 2.65, 2.35 and 2.5 Å, and to H within 2.45, 2.2 and 2.25, and H to O within 1.3.", "film's_making": "The film is modelled by 8 cubic, periodic and stoichiometric cells of 162 atoms, with no surface and no hydrogen of their own. A learned potential cooled each from a melt, at 30 K/ps from 1,900 to 700 K, at no pressure. Most compositions were cooled more slowly, but those like this one then tend to crystallise. r²SCAN relaxed the cells to zero pressure, though a cube keeps a shear stress of about 1 GPa, and aged them: it put a vacancy (neutral, and +2) or a proton at each O, or a hydride beside each metal atom, relaxed, undid that and relaxed again, and kept any form that was over 0.04 eV lower with no O–O or metal–metal bond. A wider search can still find lower ones. A sputtered or ALD film isn't made so, and its structure may differ.", "known_errors": "At three sites in r²SCAN with a whole hole, a 3×3×3 mesh in place of the four k-points changed the cross-section by 1% on average, and moved the edge and peaks by at most 0.1 eV, though a faint peak can come or go. No larger cell was tried, and no second code has repeated a spectrum.", "lab_check": "Six measured peaks of crystalline β-Ga₂O₃, In₂O₃ and Mg(OH)₂ were compared with our nearest ones. On the scale that we had fixed beforehand, from the highest peaks of ZnO and MgO, r²SCAN's with a whole hole were 1.0 eV off on average, or 30% of the peaks' spacing, which misses our bar of 15%. That matched different peaks of MgO, so after seeing the spectra we set the scale here on ZnO alone. On it the miss is 0.5 eV (15%) with a whole hole in either functional, which is no fresh test. Half a hole does as well on the oxides, but gives no separate first peak in the hydroxide. The heights weren't checked, and we found no measured spectrum of a film like these or of a defect.", "series": "O K edges: added H atoms in amorphous In–Ga–Zn oxide (In:Ga:Zn = 1:1:2)", "cell": {"name": "cell 1, site 132", "atoms_with_no_defect": "In18 Ga18 Zn36 O90", "side_Å": 12.81, "film's_density_g/cm³": 5.67}, "charge": "+1", "hydrogen_is": "a hydroxyl", "atoms_within_4_Å_of_the_defect_or_described_below,_by_their_numbers_in_this_cell,_xyz_in_Å": "H 162: 0.00 0.00 0.00; O 127: -0.09 -0.24 -0.95; O 122: 0.92 0.70 1.57; Ga 19: 0.84 -1.86 -1.13; Zn 38: -0.16 1.62 -1.79; Ga 26: 2.37 -0.39 1.29; O 80: 2.37 -1.52 -0.17; Zn 44: 0.36 2.51 1.31; O 152: -2.20 -1.78 0.36; O 110: -0.38 3.03 -0.43; O 128: 0.03 -3.36 -0.28; O 142: -2.00 1.46 -2.55; O 118: -1.48 -0.27 3.27; Ga 30: -1.22 -3.21 1.08; Ga 22: -2.81 -1.81 -1.40; O 120: 2.59 2.69 -0.50; In 6: 0.56 0.14 3.72; In 14: -3.29 -0.73 1.80; O 115: 2.15 -1.22 2.92; O 150: 2.98 0.36 -2.44; O 156: 0.95 -2.61 -2.78; O 154: 0.94 2.01 -3.29", "about_this_form": ["A wider search in r²SCAN has since found a lower form at this site and charge."], "O": "atom 127", "is": "a hydroxyl's O", "neighbours_(and_how_many_O_each_metal_has)": "Ga at 1.88 Å (4 O), Zn at 2.04 Å (4 O); H at 0.981 Å", "from_the_defect_Å": 0.98, "in_the_perfect_film": "Ga at 1.83 Å (4 O), Ga at 1.96 Å (5 O), Zn at 2.00 Å (4 O)", "moved_from_there_Å": 1.17, "initial-state_shift_in_r²SCAN_eV": 0.61, "of_which_the_change_from_the_perfect_film_eV": 0.83, "absorption_in_the_perfect_film": {"cross-section_in_Mb_at_every_0.5_eV_from_528_eV": {"r²SCAN, whole hole": "0.00 0.00 0.00 0.00 0.00 0.01 0.05 0.11 0.20 0.41 0.76 1.10 1.17 1.02 0.91 0.82 0.69 0.59 0.56 0.55 0.56 0.56 0.52 0.49 0.49 0.57 0.65 0.68 0.62 0.52 0.48 0.46 0.40 0.40 0.41 0.38 0.39 0.43 0.50 0.52 0.46", "r²SCAN, half a hole": "0.00 0.00 0.00 0.00 0.01 0.03 0.07 0.11 0.20 0.35 0.57 0.92 1.18 1.17 1.04 0.90 0.78 0.75 0.71 0.70 0.74 0.73 0.66 0.57 0.58 0.66 0.78 0.84 0.72 0.61 0.59 0.54 0.51 0.51 0.48 0.46 0.48 0.55 0.60 0.57 0.52", "LAK, whole hole": "0.00 0.00 0.00 0.00 0.00 0.02 0.05 0.12 0.23 0.47 0.84 1.13 1.13 0.96 0.85 0.75 0.64 0.57 0.55 0.53 0.54 0.54 0.49 0.45 0.45 0.54 0.63 0.66 0.61 0.51 0.47 0.43 0.39 0.40 0.41 0.38 0.40 0.46 0.52 0.51 0.44"}, "peaks_in_eV_(and_Mb)": {"r²SCAN, whole hole": "533.8 (1.18), 541.5 (0.68), 547.3 (0.52)", "r²SCAN, half a hole": "534.2 (1.20), 538.1 (0.75), 541.4 (0.85), 547.0 (0.60)", "LAK, whole hole": "533.7 (1.17), 541.5 (0.66), 547.2 (0.53)"}, "edge_eV": {"r²SCAN, whole hole": 532.15, "r²SCAN, half a hole": 532.18, "LAK, whole hole": 532.07}, "mean_energy_eV": {"r²SCAN, whole hole": 538.94, "r²SCAN, half a hole": 539.24, "LAK, whole hole": 538.92}}, "absorption_with_the_defect": {"cross-section_in_Mb_at_every_0.5_eV_from_528_eV": {"r²SCAN, whole hole": "0.00 0.00 0.00 0.00 0.00 0.00 0.00 0.00 0.01 0.04 0.10 0.19 0.33 0.53 0.74 1.03 1.34 1.47 1.32 1.08 0.97 1.03 1.12 1.00 0.78 0.68 0.65 0.54 0.42 0.35 0.34 0.34 0.33 0.34 0.33 0.33 0.37 0.38 0.38 0.37 0.34", "r²SCAN, half a hole": "0.00 0.00 0.00 0.00 0.00 0.00 0.00 0.00 0.02 0.05 0.08 0.15 0.24 0.33 0.46 0.64 0.87 1.03 1.04 1.03 1.06 1.06 1.11 1.32 1.42 1.27 1.07 0.89 0.68 0.55 0.50 0.47 0.44 0.43 0.41 0.43 0.44 0.45 0.46 0.43 0.40", "LAK, whole hole": "0.00 0.00 0.00 0.00 0.00 0.00 0.00 0.00 0.01 0.04 0.10 0.18 0.33 0.54 0.76 1.05 1.38 1.50 1.29 1.02 0.93 0.99 1.09 0.96 0.74 0.65 0.63 0.54 0.42 0.35 0.33 0.34 0.34 0.34 0.33 0.33 0.36 0.37 0.37 0.36 0.33"}, "peaks_in_eV_(and_Mb)": {"r²SCAN, whole hole": "536.4 (1.47), 539.0 (1.12)", "r²SCAN, half a hole": "539.9 (1.42), 546.9 (0.46)", "LAK, whole hole": "536.4 (1.50), 539.0 (1.09)"}, "edge_eV": {"r²SCAN, whole hole": 533.74, "r²SCAN, half a hole": 534.08, "LAK, whole hole": 533.76}, "mean_energy_eV": {"r²SCAN, whole hole": 539.27, "r²SCAN, half a hole": 540.09, "LAK, whole hole": 539.25}}, "change_from_the_perfect_film_eV": {"edge": {"r²SCAN, whole hole": 1.59, "r²SCAN, half a hole": 1.9, "LAK, whole hole": 1.69}, "mean energy": {"r²SCAN, whole hole": 0.33, "r²SCAN, half a hole": 0.86, "LAK, whole hole": 0.33}}, "run_times": ["r²SCAN ground state, with core levels and field gradients, in VASP, 2 runs (162 to 163 atoms): 506 to 581 s each on 16 vCPUs (AMD EPYC).", "r²SCAN single point with a core hole, and its absorption at that density, in VASP, 2 runs (162 to 163 atoms): 2,201 to 2,391 s each on 16 vCPUs (AMD EPYC).", "r²SCAN single point with half a core hole, and its absorption at that density, in VASP, 2 runs (162 to 163 atoms): 1,625 to 2,417 s each on 16 vCPUs (AMD EPYC, Intel Xeon).", "LAK single point with a core hole, and its absorption at that density, in VASP, 2 runs (162 to 163 atoms): 1,434 to 1,522 s each on 16 vCPUs (AMD EPYC).", "LAK ground state, with core levels and field gradients, in VASP, 2 runs (162 to 163 atoms): 660 to 821 s each on 16 vCPUs (AMD EPYC, Intel Xeon)."]}